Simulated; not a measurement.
{"formula": "NpSeBr9", "space_group": "P2_1/m", "property": "Bader charges", "method": {"name": "r²SCAN+rVV10, with Bader's analysis of the density", "program": "our DFT code", "known_error": "In our tests on over 100 crystals, our DFT code's and VASP's mean charges of an element differed by 0.01 e in the median, and by about 0.3 e at most, in perchlorates, where our DFT code's match a calculation with all the electrons."}, "notes": ["Sites are numbered by element in the order of the structure's list, and are given only where an element's atoms differ by 0.05 e or more.", "A Bader charge is not an oxidation state: in a salt it's usually smaller, and in an alloy it also counts how the atoms share the space.", "Our own script averages the atoms' charges, and gives any maximum of the density on a bond between two like atoms of a non-metal or metalloid to those atoms.", "The values leave out spin–orbit coupling.", "The remaining notes are on the crystal's structure and ground state.", "A partly filled 5f shell has several states in r²SCAN, and a calculation can end in one that is up to 0.1 eV per atom above the lowest, with another gap and another ranking of the magnetic orders.", "The ground state's moments on neptunium are the spins alone, without the orbital moments that spin–orbit coupling brings. The real moments on neptunium, and their order, may be quite different, or they may vanish.", "r²SCAN puts the filled 5f levels of neptunium too high and the empty ones too low, so the real gap may be much wider than r²SCAN's, as it was by 1.5 to 2 eV in our tests of three dioxides.", "With spin–orbit coupling a gap in r²SCAN+rVV10 is usually too narrow, so it needn't be nearer the real one than the gap without.", "r²SCAN+rVV10 can choose the wrong magnetic order, or give one to a crystal that really has none."], "caution": "The crystal's structure or ground state is in some doubt; see the notes after the results.", "structure": {"cell": {"a": 6.642, "b": 11.427, "c": 9.942, "beta": 103.96}, "sites": [["Np", "2e", 0.1556, 0.25, 0.1897], ["Se", "2e", 0.278, 0.25, 0.5881], ["Br", "2e", 0.0013, 0.25, 0.697], ["Br", "2e", 0.5367, 0.25, 0.3697], ["Br", "2e", 0.7802, 0.25, 0.0257], ["Br", "4f", 0.0399, 0.0854, 0.353], ["Br", "4f", 0.2785, 0.083, 0.0418], ["Br", "4f", 0.4736, 0.0939, 0.7063]], "relaxed_in": "r²SCAN+rVV10", "starting_structure": "a guess, made by putting other elements into another crystal's structure, and relaxing or resizing it with learned potentials"}, "values": {"mean_charges_e": {"Np": 2.13, "Se": 0.81, "Br": -0.33}, "charges_of_unlike_sites_e": {"Br1": -0.12, "Br2": -0.44, "Br3": -0.42, "Br4": -0.45, "Br5": -0.43, "Br6": -0.1}, "mean_basin_volumes_Å3": {"Np": 18.2, "Se": 17.6, "Br": 36.6}}, "ground_state": {"method": "r²SCAN+rVV10", "program": "our DFT code", "energy_above_hull_meV_per_atom": 19, "magnetic_order": "ferromagnetic", "kind_of_order_is_decided_in_this_method": false}, "notes_on_the_results": {"notes": ["The remaining notes are on the crystal's structure and ground state.", "The crystal's relaxation moved far from the starting structure.", "The magnetic order is undecided, since the orders that were compared may have ended in different structures or states.", "The search for the band edges with spin–orbit coupling has an SCF of its own, which ended 4 meV per atom below a first run's. So the values with the coupling are the search's."]}, "run_times": {"this_property": ["Our DFT code, r²SCAN+rVV10 single point with Bader charges (22 atoms, 60 k-points, spin-polarised): 2.7 min on 16 vCPUs (Intel Xeon)."]}}